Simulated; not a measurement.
{"material": "amorphous HfSiO₄ on monolayer MoS₂", "family": "amorphous insulators on monolayer channels", "design": {"channel": "MoS2", "host": "Hf", "guest": "Si", "share": 0.5, "nitrogen": 0}, "what": "one periodic stack of amorphous HfSiO₄ and monolayer MoS₂, with two interfaces", "formula": "Hf20Mo12H8O84S24Si20", "method": "A stack is periodic, with one perfect trigonal prismatic sheet of 12 formula units between the two faces of a film of the insulator. The film was melted and quenched alone by the learned potential PET-MAD, with every mass set to 25 u, and four hydrogens on each face, which extra anions balance (two H₂O in an oxide). Restraints kept it within 21 Å, the anions apart, and each hydrogen on an anion near its face. That potential, with D3's dispersion, laid the sheet on the film and set the stack's height. Then r²SCAN+rVV10 relaxed its atoms for up to about eight steps at Γ, and r²SCAN at one other k-point lined up the sheet and the film's middle by the potentials at their atoms. The insulator's edges are medians over 6 cells of the glass alone, which PET-MAD quenched and r²SCAN relaxed. They are from PBE0 with 1/ε∞ of exact exchange, in one snapshot of PET-MAD's zero-point and 300 K vibrations. The sheet is cut from the 2H crystal, as r²SCAN+rVV10 relaxes that. Its edges are the free sheet's in HSE06, each moved as spin–orbit coupling moves r²SCAN's. The code is our DFT code, but for the crystal, the spin–orbit shifts and the glass's ε∞, which are VASP's.", "check_against_measurements": {"summary": "This method failed its check, against 20 barriers for holes by photoemission on MoS₂ and WS₂ of one or more layers. A change of insulator was 1.31 eV off (root mean square), where 0.5 was allowed and predicting no change gives 1.28. The values were 1.0 eV off, and the worst, one each of TiO₂ and ZnO, 2.5 eV. Three changes of channel on silica were 0.95 eV off, against 0.57. Six conduction edges by internal photoemission were from 0.4 eV too low to 1.4 eV too high. These figures are from before hydrogen was tethered to the anions in the melt. The channel's gap, which the barrier for electrons subtracts, is unchecked, as are the density, the permittivity and the bonds.", "properties": {}}, "caveats": ["The barriers rest on the dipoles of the film's faces, which the potential and the assumed amount of hydrogen set, and the standard errors leave that out. The potential feels no long-range field, and nothing keeps a film unpolarised. So a stack's barriers are for the film's middle, between faces whose own can differ by 2 eV. An insulator that is grown on a sheet may meet it quite differently, and its screening of the sheet's gap isn't included.", "A stack has a gap if r²SCAN gives it over 0.3 eV at its one k-point. The others are averaged in, and the mean is unsound if they are the majority.", "By our own rule, a cell is partly crystallised if its cations' strongest Bragg peak is over half a perfect crystal's. Glassy ones have 0.15 to 0.4 of it, and some lie between.", "The hybrid's gaps of these glasses can miss those of real films by about 2 eV either way. Silica's is 9.9 eV against a measured 8.9 (Afanas'ev and Stesmans, 2000).", "The quick quench leaves defects in some films, such as molecules of water, or silicon with under four anions."], "against_photoemission": "This very pair wasn't compared. In the check's SiO₂ on monolayer MoS₂, the insulator's conduction edge over the channel's valence edge is 1.41 eV above one group's measured value. In the check's SiO₂ on multilayer MoS₂, the insulator's conduction edge over the channel's valence edge is 0.97 eV above one group's measured value. In the check's Hf₀.₆₄Al₀.₃₆O₁.₈₂ on multilayer MoS₂, the barrier for holes is 0.34 eV below one group's measured value. In the check's HfO₂ on multilayer MoS₂, the barrier for holes is 0.19 eV above the median of 2 series of measurements (whose values span 0.2 eV). This design may miss by another amount.", "this_stack": {"electron_barrier_ev": 2.266, "hole_barrier_ev": 3.207, "r2scan_gap_at_one_k_point_ev": 2.13}, "mean_of_all_stacks": {"electron_barrier_ev": 2.387, "hole_barrier_ev": 3.086, "percent_with_a_gap": 100.0}, "partly_crystallised": false, "strongest_bragg_peak_of_the_cations": 0.263, "closest_pair_across_without_hydrogen": {"atoms": "S–O", "angstrom": 2.95}, "hydrogens_on_no_anion": 0, "oxygens_with_two_or_more_hydrogens": 0, "silicons_with_under_four_anions": 0, "quench_ps": 14.1, "structure_from_learned_potential": {"lattice_angstrom": [[11.0, 0.0, 0.0], [-5.5, 9.526, 0.0], [0.0, 0.0, 28.194]], "sites_fractional": [["Mo", 0.155, 0.6729, 0.0628], ["S", 0.8217, 0.3401, 0.0078], ["S", 0.8222, 0.3407, 0.1179], ["Mo", 0.3211, 0.0066, 0.0631], ["S", 0.9886, 0.6734, 0.0078], ["S", 0.9885, 0.6734, 0.118], ["Mo", 0.1556, 0.173, 0.0631], ["S", 0.8227, 0.8394, 0.0079], ["S", 0.8221, 0.8403, 0.1178], ["Mo", 0.3215, 0.5062, 0.063], ["S", 0.989, 0.1732, 0.0077], ["S", 0.9892, 0.1736, 0.1174], ["Mo", 0.4878, 0.8395, 0.0624], ["S", 0.1559, 0.5066, 0.0076], ["S", 0.1554, 0.5065, 0.1179], ["Mo", 0.4877, 0.3398, 0.0631], ["S", 0.1555, 0.0072, 0.0079], ["S", 0.1549, 0.0068, 0.1182], ["Mo", 0.6555, 0.6731, 0.0628], ["S", 0.3206, 0.3399, 0.0085], ["S", 0.3213, 0.3404, 0.1184], ["Mo", 0.8213, 0.006, 0.0626], ["S", 0.4883, 0.6723, 0.0077], ["S", 0.4886, 0.6736, 0.1178], ["Mo", 0.6548, 0.1731, 0.0631], ["S", 0.3211, 0.8404, 0.0077], ["S", 0.3218, 0.84, 0.1179], ["Mo", 0.8222, 0.5069, 0.0628], ["S", 0.4878, 0.1733, 0.0081], ["S", 0.488, 0.1733, 0.1183], ["Mo", 0.9893, 0.8403, 0.0629], ["S", 0.6549, 0.5061, 0.0079], ["S", 0.6557, 0.5071, 0.118], ["Mo", 0.9888, 0.3403, 0.0627], ["S", 0.6547, 0.0075, 0.0077], ["S", 0.6534, 0.005, 0.1174], ["Si", 0.0419, 0.4636, 0.2763], ["O", 0.0905, 0.9353, 0.8342], ["O", 0.6126, 0.1855, 0.4828], ["Si", 0.1766, 0.4993, 0.4886], ["O", 0.4771, 0.7003, 0.3127], ["O", 0.9407, 0.116, 0.2919], ["O", 0.6243, 0.8537, 0.5834], ["O", 0.1258, 0.3753, 0.2696], ["Si", 0.9396, 0.873, 0.8065], ["Hf", 0.761, 0.8188, 0.5369], ["O", 0.3602, 0.1052, 0.4506], ["Hf", 0.0321, 0.0457, 0.6482], ["O", 0.3836, 0.5004, 0.381], ["O", 0.3223, 0.1457, 0.7962], ["O", 0.9157, 0.9472, 0.4835], ["Si", 0.1009, 0.2387, 0.3007], ["O", 0.7285, 0.1803, 0.694], ["Si", 0.2427, 0.9811, 0.8103], ["O", 0.1365, 0.1767, 0.4992], ["O", 0.8293, 0.0752, 0.6301], ["O", 0.5478, 0.9844, 0.4093], ["Hf", 0.4194, 0.851, 0.8019], ["Si", 0.2002, 0.2836, 0.545], ["Si", 0.0363, 0.8394, 0.5556], ["O", 0.2742, 0.4688, 0.8634], ["O", 0.3809, 0.1356, 0.3566], ["O", 0.6399, 0.5893, 0.3466], ["Si", 0.6741, 0.8125, 0.869], ["O", 0.711, 0.0508, 0.3438], ["Si", 0.7547, 0.3083, 0.4608], ["Hf", 0.0587, 0.7636, 0.7212], ["Si", 0.7104, 0.0228, 0.5868], ["Hf", 0.2471, 0.0228, 0.304], ["O", 0.7288, 0.9335, 0.9096], ["O", 0.4099, 0.4394, 0.7974], ["O", 0.2067, 0.1607, 0.6808], ["O", 0.2031, 0.177, 0.2909], ["O", 0.7929, 0.132, 0.2063], ["Si", 0.2476, 0.7837, 0.6143], ["O", 0.9408, 0.5872, 0.391], ["O", 0.108, 0.5808, 0.3172], ["Hf", 0.2442, 0.4631, 0.7834], ["O", 0.6266, 0.2376, 0.7704], ["O", 0.8095, 0.8208, 0.8425], ["O", 0.9487, 0.0027, 0.7759], ["O", 0.2684, 0.2434, 0.4146], ["O", 0.282, 0.6556, 0.7912], ["O", 0.1632, 0.4054, 0.4408], ["O", 0.1125, 0.3705, 0.53], ["O", 0.3453, 0.9471, 0.8424], ["O", 0.0901, 0.5805, 0.4845], ["Hf", 0.1257, 0.0117, 0.453], ["Si", 0.5194, 0.6305, 0.3549], ["Hf", 0.3797, 0.3123, 0.6539], ["Hf", 0.4619, 0.4681, 0.8681], ["O", 0.0668, 0.2815, 0.7876], ["O", 0.3225, 0.8823, 0.3236], ["O", 0.646, 0.8215, 0.4797], ["O", 0.2042, 0.7537, 0.6699], ["O", 0.7951, 0.6903, 0.4318], ["O", 0.9948, 0.985, 0.4], ["Hf", 0.9701, 0.657, 0.464], ["O", 0.0483, 0.5369, 0.2251], ["O", 0.7464, 0.2646, 0.4037], ["O", 0.111, 0.7738, 0.5879], ["O", 0.2327, 0.4745, 0.7136], ["O", 0.0102, 0.5625, 0.7161], ["Si", 0.403, 0.2184, 0.4045], ["Hf", 0.9417, 0.1635, 0.4891], ["Si", 0.6665, 0.1286, 0.7481], ["O", 0.3417, 0.6176, 0.4985], ["O", 0.1544, 0.202, 0.5948], ["O", 0.8167, 0.0791, 0.4299], ["Hf", 0.7998, 0.8728, 0.4223], ["Hf", 0.4341, 0.5938, 0.5728], ["Si", 0.9449, 0.1422, 0.7643], ["O", 0.4175, 0.9155, 0.493], ["O", 0.4053, 0.4959, 0.6315], ["O", 0.6132, 0.4355, 0.8313], ["O", 0.2702, 0.6496, 0.6035], ["O", 0.5894, 0.7692, 0.392], ["Hf", 0.7846, 0.1438, 0.2749], ["O", 0.3597, 0.4031, 0.5423], ["O", 0.877, 0.3458, 0.2874], ["O", 0.4724, 0.2119, 0.6274], ["O", 0.2222, 0.8837, 0.7632], ["O", 0.1161, 0.8287, 0.4292], ["O", 0.9031, 0.717, 0.525], ["O", 0.8147, 0.0584, 0.5412], ["O", 0.924, 0.7519, 0.7711], ["O", 0.12, 0.2977, 0.3559], ["Hf", 0.1419, 0.734, 0.3613], ["O", 0.3294, 0.0202, 0.2413], ["O", 0.8821, 0.3032, 0.4852], ["O", 0.7955, 0.1284, 0.7767], ["O", 0.4212, 0.1194, 0.5431], ["O", 0.954, 0.9089, 0.5843], ["O", 0.0126, 0.8777, 0.6771], ["Si", 0.4498, 0.0743, 0.4921], ["Hf", 0.4555, 0.7934, 0.452], ["O", 0.082, 0.8514, 0.3261], ["O", 0.7786, 0.4641, 0.4626], ["Si", 0.7083, 0.1029, 0.3967], ["O", 0.5888, 0.655, 0.8916], ["O", 0.3822, 0.936, 0.609], ["Hf", 0.4897, 0.8758, 0.3395], ["O", 0.5329, 0.9722, 0.7488], ["O", 0.6338, 0.1138, 0.5894], ["Hf", 0.7334, 0.5221, 0.392], ["O", 0.3244, 0.74, 0.3966], ["O", 0.6199, 0.6316, 0.5542], ["O", 0.955, 0.1484, 0.7039], ["O", 0.4252, 0.3205, 0.9124], ["O", 0.5635, 0.9965, 0.2749], ["O", 0.1462, 0.9369, 0.5162], ["O", 0.9741, 0.3522, 0.647], ["O", 0.4913, 0.3714, 0.7105], ["Si", 0.8686, 0.2031, 0.669], ["Si", 0.2352, 0.3679, 0.3964], ["Si", 0.4769, 0.0987, 0.5939], ["O", 0.5672, 0.8346, 0.8357], ["Hf", 0.4946, 0.3098, 0.774], ["O", 0.5494, 0.3563, 0.41], ["Hf", 0.1319, 0.5337, 0.6731], ["H", 0.3327, 0.078, 0.2152], ["H", 0.0947, 0.6374, 0.2259], ["H", 0.8765, 0.1625, 0.1878], ["H", 0.4919, 0.9927, 0.2535], ["H", 0.8014, 0.9394, 0.9301], ["H", 0.3849, 0.2217, 0.9171], ["H", 0.2349, 0.503, 0.8867], ["H", 0.6826, 0.4179, 0.8452]]}, "structure_after_r2scan": {"lattice_angstrom": [[11.0, 0.0, 0.0], [-5.5, 9.526, 0.0], [0.0, 0.0, 28.194]], "sites_fractional": [["Mo", 0.0983, 0.5591, 0.0646], ["S", 0.7653, 0.2261, 0.0089], ["S", 0.7653, 0.2276, 0.1193], ["Mo", 0.2651, 0.8926, 0.0647], ["S", 0.9323, 0.5599, 0.0089], ["S", 0.9313, 0.5592, 0.1197], ["Mo", 0.0991, 0.0585, 0.065], ["S", 0.765, 0.7259, 0.0089], ["S", 0.7645, 0.7254, 0.1197], ["Mo", 0.2648, 0.3921, 0.0645], ["S", 0.9328, 0.0592, 0.0096], ["S", 0.9319, 0.059, 0.1193], ["Mo", 0.4319, 0.7261, 0.0645], ["S", 0.0987, 0.3929, 0.009], ["S", 0.0983, 0.3923, 0.12], ["Mo", 0.4323, 0.2262, 0.0646], ["S", 0.0989, 0.8927, 0.0092], ["S", 0.0983, 0.8916, 0.1203], ["Mo", 0.5984, 0.5591, 0.0642], ["S", 0.2641, 0.2243, 0.0097], ["S", 0.2658, 0.226, 0.1203], ["Mo", 0.7639, 0.8917, 0.0644], ["S", 0.4313, 0.5594, 0.009], ["S", 0.4318, 0.559, 0.1198], ["Mo", 0.5989, 0.0592, 0.0645], ["S", 0.265, 0.7262, 0.0093], ["S", 0.2652, 0.7257, 0.12], ["Mo", 0.7655, 0.3932, 0.0642], ["S", 0.4318, 0.059, 0.0092], ["S", 0.4326, 0.0599, 0.1199], ["Mo", 0.9317, 0.726, 0.0644], ["S", 0.5991, 0.3926, 0.0091], ["S", 0.599, 0.3932, 0.1198], ["Mo", 0.9319, 0.2267, 0.0644], ["S", 0.5977, 0.8921, 0.009], ["S", 0.598, 0.8923, 0.12], ["Si", 0.0501, 0.4828, 0.2735], ["O", 0.1208, 0.9812, 0.8336], ["O", 0.6256, 0.2032, 0.4796], ["Si", 0.1841, 0.5225, 0.4878], ["O", 0.4834, 0.7262, 0.3127], ["O", 0.946, 0.139, 0.2926], ["O", 0.6517, 0.8996, 0.5852], ["O", 0.138, 0.3974, 0.2703], ["Si", 0.9697, 0.9193, 0.8059], ["Hf", 0.7725, 0.8534, 0.5384], ["O", 0.3697, 0.1289, 0.4497], ["Hf", 0.0513, 0.0828, 0.6474], ["O", 0.3898, 0.5243, 0.3803], ["O", 0.3519, 0.1923, 0.7954], ["O", 0.9233, 0.9714, 0.4834], ["Si", 0.1066, 0.2592, 0.3015], ["O", 0.7604, 0.2323, 0.6944], ["Si", 0.2729, 0.0273, 0.8096], ["O", 0.1479, 0.2033, 0.4966], ["O", 0.8557, 0.1227, 0.6294], ["O", 0.5534, 0.0081, 0.4073], ["Hf", 0.4532, 0.9013, 0.8016], ["Si", 0.2108, 0.3072, 0.5428], ["Si", 0.0489, 0.8684, 0.5558], ["O", 0.2986, 0.5201, 0.8618], ["O", 0.3812, 0.1456, 0.3561], ["O", 0.6477, 0.6172, 0.3467], ["Si", 0.7079, 0.8642, 0.869], ["O", 0.716, 0.0705, 0.3416], ["Si", 0.7651, 0.3305, 0.4578], ["Hf", 0.0906, 0.8082, 0.7204], ["Si", 0.7367, 0.0683, 0.5863], ["Hf", 0.2445, 0.0353, 0.3034], ["O", 0.7695, 0.9915, 0.9073], ["O", 0.4471, 0.4956, 0.7985], ["O", 0.2259, 0.2006, 0.6802], ["O", 0.2061, 0.1939, 0.2926], ["O", 0.7818, 0.0947, 0.2079], ["Si", 0.2691, 0.8213, 0.6125], ["O", 0.9441, 0.6068, 0.3908], ["O", 0.103, 0.591, 0.3175], ["Hf", 0.2792, 0.5137, 0.7826], ["O", 0.6582, 0.2894, 0.7712], ["O", 0.8382, 0.8631, 0.8417], ["O", 0.9772, 0.0502, 0.7766], ["O", 0.278, 0.2662, 0.4127], ["O", 0.3186, 0.7074, 0.7884], ["O", 0.1711, 0.4263, 0.4406], ["O", 0.1247, 0.397, 0.5297], ["O", 0.3761, 0.9948, 0.8419], ["O", 0.0972, 0.6029, 0.4839], ["Hf", 0.1347, 0.0329, 0.4525], ["Si", 0.5258, 0.6561, 0.3549], ["Hf", 0.4027, 0.3483, 0.6556], ["Hf", 0.487, 0.5224, 0.8708], ["O", 0.1025, 0.3302, 0.7858], ["O", 0.3186, 0.8939, 0.3213], ["O", 0.6548, 0.8515, 0.4802], ["O", 0.235, 0.7991, 0.6689], ["O", 0.8007, 0.7115, 0.4329], ["O", 0.0018, 0.0105, 0.4009], ["Hf", 0.973, 0.6759, 0.4645], ["O", 0.0683, 0.5659, 0.2237], ["O", 0.7567, 0.2873, 0.4006], ["O", 0.128, 0.806, 0.5879], ["O", 0.2684, 0.5223, 0.713], ["O", 0.0456, 0.608, 0.7167], ["Si", 0.4093, 0.237, 0.4023], ["Hf", 0.9546, 0.1901, 0.485], ["Si", 0.6994, 0.1813, 0.7486], ["O", 0.3495, 0.6416, 0.4975], ["O", 0.164, 0.225, 0.5922], ["O", 0.8213, 0.0994, 0.428], ["Hf", 0.8055, 0.8934, 0.4228], ["Hf", 0.4386, 0.6145, 0.5699], ["Si", 0.9762, 0.1908, 0.7641], ["O", 0.4244, 0.9404, 0.4927], ["O", 0.4122, 0.5201, 0.6293], ["O", 0.6255, 0.463, 0.8403], ["O", 0.29, 0.6852, 0.6024], ["O", 0.594, 0.7918, 0.3929], ["Hf", 0.7865, 0.1572, 0.2726], ["O", 0.3709, 0.4264, 0.5396], ["O", 0.8829, 0.3624, 0.2769], ["O", 0.489, 0.2446, 0.6269], ["O", 0.2536, 0.9315, 0.7623], ["O", 0.1186, 0.8472, 0.4302], ["O", 0.918, 0.744, 0.5251], ["O", 0.8364, 0.0985, 0.5399], ["O", 0.9563, 0.8007, 0.7697], ["O", 0.1244, 0.3191, 0.3565], ["Hf", 0.1427, 0.7482, 0.3607], ["O", 0.3214, 0.0294, 0.2399], ["O", 0.8965, 0.3305, 0.4812], ["O", 0.8295, 0.1828, 0.7771], ["O", 0.4425, 0.1581, 0.541], ["O", 0.9646, 0.9359, 0.5844], ["O", 0.0406, 0.9177, 0.6755], ["Si", 0.4617, 0.1008, 0.4908], ["Hf", 0.4632, 0.8189, 0.4514], ["O", 0.0804, 0.8668, 0.3275], ["O", 0.7819, 0.4833, 0.4615], ["Si", 0.715, 0.1242, 0.3944], ["O", 0.619, 0.7091, 0.8933], ["O", 0.4039, 0.9721, 0.6047], ["Hf", 0.4906, 0.8992, 0.3386], ["O", 0.5666, 0.0242, 0.749], ["O", 0.6569, 0.1568, 0.5882], ["Hf", 0.7393, 0.5461, 0.3913], ["O", 0.3292, 0.7628, 0.3965], ["O", 0.6293, 0.6657, 0.5547], ["O", 0.9795, 0.1897, 0.7037], ["O", 0.4264, 0.3857, 0.9202], ["O", 0.5619, 0.0262, 0.2761], ["O", 0.1596, 0.9704, 0.5173], ["O", 0.0071, 0.3979, 0.6474], ["O", 0.5149, 0.4121, 0.7119], ["Si", 0.8978, 0.2495, 0.6689], ["Si", 0.2432, 0.3901, 0.3958], ["Si", 0.4979, 0.1365, 0.5918], ["O", 0.6009, 0.8865, 0.8356], ["Hf", 0.5244, 0.3587, 0.7765], ["O", 0.557, 0.3743, 0.4059], ["Hf", 0.1654, 0.5791, 0.6727], ["H", 0.3218, 0.08, 0.2122], ["H", 0.157, 0.6499, 0.2184], ["H", 0.8512, 0.0798, 0.1923], ["H", 0.4903, 0.0182, 0.2539], ["H", 0.8471, 0.0056, 0.927], ["H", 0.3848, 0.2865, 0.9245], ["H", 0.2368, 0.5187, 0.8862], ["H", 0.6883, 0.4404, 0.8567]]}, "definitions": "The barrier for holes is the channel's valence edge less the insulator's, and that for electrons is the insulator's conduction edge less the channel's. By our own rule, the glass's valence edge passes over one filled level for every 20 anions, which in oxides usually puts it 0.2 to 0.7 eV under the highest, and with nitrogen can put it further. Its conduction edge passes over up to as many empty levels that are spread over fewer than ten atoms.", "run_times": ["r²SCAN and HSE06 on the channel in our DFT code, 2 runs (3 to 12 atoms): 8 to 30 s each on 16 vCPUs (AMD EPYC, Intel Xeon).", "melt, quench and vibrations of the glass with PET-MAD, 6 runs (108 atoms): 848 to 2,033 s each on 4 vCPUs (AMD EPYC, Intel Xeon).", "r²SCAN relaxation of the glass in our DFT code, 6 runs (108 atoms): 125 to 521 s each on 16 vCPUs (AMD EPYC, Intel Xeon).", "levels of the glass in our DFT code, once with HSE06 and twice with dielectric-dependent PBE0, 6 runs (108 atoms): 339 to 556 s each on 16 vCPUs (AMD EPYC).", "melt and quench of the film with PET-MAD, 16 runs (132 atoms): 2,265 to 6,632 s each on 4 vCPUs (AMD EPYC).", "relaxation of the sheet on the film with PET-MAD and D3, 16 runs (168 atoms): 445 to 713 s each on 4 vCPUs (AMD EPYC).", "r²SCAN+rVV10 relaxation of the stack in our DFT code, 16 runs (168 atoms): 83 to 135 s each on 16 vCPUs (AMD EPYC, Intel Xeon)."]}